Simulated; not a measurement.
{"formula": "Ag2ZnSiSe4", "space_group": "I-4", "property": "core-level shift in X-ray photoemission", "of": {"line": "Si 2p", "reference": "silicon, in space group 227"}, "method": {"name": "r²SCAN without spin–orbit coupling, with a core electron taken out of one atom in a supercell of 64 atoms, and the valence electrons relaxed (ΔSCF). Our own script subtracts the reference crystal's result", "program": "VASP 6.6.1, with our DFT code and pydefect 0.10.1 for a charged supercell's images", "known_error": "In our tests on 31 lines of mostly covalent crystals with a gap and no oxygen or halogen, it missed the measured shifts by 0.3 eV on average, usually too high, and by about 0.9 in diamond, AlN and ZnS, while in ionic oxides most shifts were about 1 eV too high."}, "notes": ["The hole leaves the supercell charged. The screening part includes a correction of +0.25 eV for its periodic images, with the electrons' permittivity of 6.8 to 7.2 that our DFT code gives in r²SCAN.", "Counted from the valence band's top, as the known error's measurements of such crystals are too, a shift tells as much of that top as of the atom's charge. Counted from the Fermi level, as most spectra are, the line would lie higher by up to that top's real distance from the conduction band. The top is r²SCAN's, whose error differs between kinds of state, so a small shift between two crystals with unlike tops may be the functional's.", "The reference is counted from its valence band's top, so the shift is higher than it would be from its Fermi level, by up to its gap. The reference's hole is corrected for its periodic images, and that is subtracted with it.", "A positive shift is a higher binding energy than the reference's. The initial-state part is from the level's depth in the ground state, and the screening part is positive where the hole is screened less well than in the reference. Satellites, vibrations and surfaces are left out.", "The level's depth is from the crystal's own cell, and the screening part from two runs of the supercell with the same settings, with the hole and without. There the hole's atom is a species of its own, and the others may have softer PAW files.", "The reference was calculated at its measured structure.", "The remaining notes are on the crystal's structure and ground state.", "r²SCAN puts Cu's and Ag's filled d levels too high, so such a compound's gap is typically 0.6 to 1.1 eV too narrow, and can close."], "structure": {"cell": {"a": 5.981, "c": 10.79}, "sites": [["Ag", "2a", 0, 0, 0], ["Ag", "2c", 0, 0.5, 0.25], ["Zn", "2b", 0, 0, 0.5], ["Si", "2d", 0, 0.5, 0.75], ["Se", "8g", 0.2096, 0.2645, 0.6295]], "relaxed_in": "r²SCAN", "starting_structure": "a calculated one, made by putting other elements into a structure from the Materials Project or the Crystallography Open Database and relaxing it with the learned potential PET-OMat"}, "values": {"binding_energy_from_the_valence_band_top_eV": 100.5, "binding_energy_shift_eV": 1.71, "initial_state_part_eV": 1.49, "screening_part_eV": 0.22, "counted_from": "the valence band's top", "reference_counted_from": "the valence band's top"}, "ground_state": {"method": "r²SCAN", "program": "our DFT code", "energy_above_hull_meV_per_atom": 6, "magnetic_order": "none"}, "run_times": {"this_property": ["Our DFT code, r²SCAN DFPT permittivity and Born charges with their ground state (8 atoms, 5×5×5 k-mesh, further k-points of its own for the field's response): 24 s on 16 vCPUs (AMD EPYC).", "Our DFT code, r²SCAN DFPT permittivity and Born charges with their ground state (2 atoms, 9×9×9 k-mesh, further k-points of its own for the field's response): 3 s on 4 vCPUs (AMD EPYC).", "pydefect, image-charge correction, 2 runs: 2 s each on 4 vCPUs.", "Its runs, timed or not, include those on its reference."]}}